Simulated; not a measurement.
{"formula": "Sc2Si", "space_group": "P4/nmm", "property": "Bader charges", "method": {"name": "r²SCAN, with Bader's analysis of the density", "program": "our DFT code", "known_error": "In our tests on over 100 crystals, our DFT code's and VASP's mean charges of an element differed by 0.01 e in the median, and by about 0.3 e at most, in perchlorates, where our DFT code's match a calculation with all the electrons."}, "notes": ["A Bader charge is not an oxidation state: in a salt it's usually smaller, and in an alloy it also counts how the atoms share the space.", "Our own script averages the atoms' charges, and gives any maximum of the density on a bond between two like atoms of a non-metal or metalloid to those atoms.", "Electrons between the atoms, as in an electride, count as an atom's unless the density has a maximum there."], "caution": "Some of these results are doubtful; see the notes after them.", "values": {"mean_charges_e": {"Sc": null, "Si": -2.36}, "mean_basin_volumes_Å3": {"Sc": 13.0, "Si": 33.0}, "electrons_outside_the_atoms_per_formula_unit": null}, "structure": {"origin_choice": 2, "cell": {"a": 4.055, "c": 7.406}, "sites": [["Sc", "2a", 0.75, 0.25, 0], ["Sc", "2c", 0.25, 0.25, 0.3537], ["Si", "2c", 0.25, 0.25, 0.7301]], "relaxed_in": "r²SCAN", "starting_structure": "a calculated one from the Alexandria database"}, "ground_state": {"method": "r²SCAN", "program": "our DFT code", "energy_above_hull_meV_per_atom": 67, "magnetic_order": "none"}, "notes_on_the_results": {"notes": ["The density has maxima away from the nuclei, whose 0.26 electrons per formula unit belong to no atom.", "Some are so faint that a small change of the density could remove them. Sc has +1.31 e with them and about +1.18 without, so its charge is not settled.", "The basins leave out 3% of the cell, where the density is under 0.001 electrons per bohr³ or belongs to no atom."]}, "run_times": {"this_property": ["Our DFT code, r²SCAN single point with Bader charges (6 atoms, 720 k-points): 17 s on 4 vCPUs (AMD EPYC)."]}}